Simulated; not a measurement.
{"formula": "Ag2MnTe3", "space_group": "C2/c", "property": "band gap", "method": {"name": "HSE06, without phonons or spin–orbit coupling", "program": "dft", "known_error": "In our tests HSE06 left no gap in two magnets that are measured to have one of about 1 eV or more."}, "notes": ["The calculation keeps the crystal's symmetry, so it could miss a gap that needs orbitals or charges to order, or atoms to pair.", "The remaining notes are on the crystal's structure and ground state.", "r²SCAN+rVV10 can give a metal moments that are too large, or that the real one lacks, and can choose the wrong order."], "caution": "The crystal's structure or ground state is in some doubt; see the notes after the results.", "values": {"band_gap_eV": 0.0}, "structure": {"cell": {"a": 11.883, "b": 7.107, "c": 7.316, "beta": 101.33}, "sites": [["Ag", "8f", 0.164, 0.1502, 0.5652], ["Mn", "4e", 0, 0.6116, 0.25], ["Te", "4e", 0, 1.0032, 0.25], ["Te", "8f", 0.1563, 0.4481, 0.0719]], "relaxed_in": "r²SCAN+rVV10", "starting_structure": "a calculated one from the Alexandria database"}, "ground_state": {"method": "r²SCAN+rVV10", "program": "dft", "energy_above_hull_meV_per_atom": 62, "band_gap_eV": 0.0, "band_gap_with_spin_orbit_eV": 0.0, "magnetic_order": "ferromagnetic"}, "notes_on_the_results": {"notes": ["Neither spin has a gap at the Fermi level in HSE06.", "The remaining notes are on the crystal's structure and ground state.", "The crystal's relaxation moved far from the starting structure."]}, "run_times": {"this_property": ["HSE06 single point with band energies, 2 runs (12 atoms, 48 k-points, bands at 8 k-points, spin-polarised): 1.7 to 2.0 min each on 16 vCPUs (Intel Xeon).", "PBEsol+U single point, 2 runs (12 atoms, 8 k-points, spin-polarised): 8 to 10 s each on 4 vCPUs (AMD EPYC).", "PBEsol+U search for the lowest filling of the orbitals (12 atoms, 8 k-points, spin-polarised, light settings): 9 s on 4 vCPUs (AMD EPYC).", "Together these used 62 vCPU-minutes."]}}